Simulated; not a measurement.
{"formula": "K3Na(SO4)2", "space_group": "P-3m1", "property": "band gap", "method": {"name": "HSE06, without phonons or spin–orbit coupling, but for the values that name the coupling", "program": "dft"}, "values": {"band_gap_eV": 7.46, "gap_type": "indirect", "valence_top_at": "A", "conduction_bottom_at": "Γ", "least_direct_gap_eV": 7.57, "least_direct_gap_at": "Γ", "band_gap_with_spin_orbit_eV": 7.45}, "structure": {"cell": {"a": 5.661, "c": 7.289}, "sites": [["K", "1a", 0, 0, 0], ["K", "2d", "1/3", "2/3", 0.3257], ["Na", "1b", 0, 0, 0.5], ["S", "2d", "1/3", "2/3", 0.7682], ["O", "2d", "1/3", "2/3", 0.9689], ["O", "6i", 0.191, 0.809, 0.6961]], "relaxed_in": "r²SCAN", "starting_structure": "a measured one from the Crystallography Open Database"}, "ground_state": {"method": "r²SCAN", "program": "dft", "energy_above_hull_meV_per_atom": 0, "band_gap_eV": 6.37, "magnetic_order": "none"}, "notes_on_the_results": {"notes": ["The gap with spin–orbit coupling is HSE06's, less the 0.01 eV that the coupling takes from the gap in r²SCAN on this structure."], "on_the_method": {"known_error": "In our tests on 19 crystals other than halides to which it gave over 6 eV, HSE06 missed the measured gap, mostly an edge of absorption, by 0.65 eV on average, and was usually too narrow."}}, "run_times": {"this_property": ["HSE06 single point with band energies (14 atoms, 36 k-points, bands at 4 k-points): 21 s on 16 vCPUs (AMD EPYC).", "r²SCAN+SOC single point with band energies (14 atoms, 4×4×4 k-mesh, with a search for the band edges over many further k-points): 8 s on 16 vCPUs (AMD EPYC).", "Together these used 7.7 vCPU-minutes.", "Of these, the runs added for a study of the band edges with spin–orbit coupling (methods run: r²SCAN+SOC) used 2.1 vCPU-minutes.", "A calculation may also rest on runs that weren't added for it."]}}